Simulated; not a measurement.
{"formula": "BaLaGaSe4", "space_group": "P2_1/m", "property": "electric field gradients and quadrupole couplings", "method": {"name": "r²SCAN+rVV10", "program": "dft", "known_error": "In our tests on 74 crystals, 83 quadrupole couplings of various elements lay typically 10% from the measured ones, and within 25% four times in five, though small ones can be far off."}, "notes": ["The gradients are for atoms at rest. Vzz is the tensor's principal value of largest size. A coupling is the size of eQVzz/h, for the isotope's tabulated quadrupole moment Q (Stone, IAEA, INDC(NDS)-0833, 2021). A site's number counts its element's sites in the structure's order.", "The remaining notes are on the crystal's structure and ground state.", "The gap in r²SCAN+rVV10 is typically 20 to 30% too narrow, by our tests."], "caution": "Some of these results are doubtful; see the notes after them.", "structure": {"cell": {"a": 6.893, "b": 6.963, "c": 8.813, "beta": 108.02}, "sites": [["Ba", "2e", 0.2458, 0.25, 0.437], ["La", "2e", 0.2677, 0.25, 0.9431], ["Ga", "2e", 0.7225, 0.25, 0.8134], ["Se", "2e", 0.915, 0.25, 0.631], ["Se", "2e", 0.9238, 0.25, 0.0869], ["Se", "4f", 0.4877, 0.5116, 0.7649]], "relaxed_in": "r²SCAN+rVV10", "starting_structure": "a calculated one from the Alexandria database"}, "values": {"sites": {"Ba": {"Vzz_1e21_V_per_m2": -5.25, "asymmetry": 0.51, "isotope": "137Ba", "quadrupole_coupling_size_MHz": 29.9, "highest_NQR_line_MHz": 15.6}, "La": {"Vzz_1e21_V_per_m2": -9.34, "asymmetry": 0.98, "isotope": "139La", "quadrupole_coupling_size_MHz": 46.5, "highest_NQR_line_MHz": 8.94}, "Ga": {"Vzz_1e21_V_per_m2": -1.15, "asymmetry": 0.2, "Vzz_axis": "at 45° to its shortest bond (to Se)", "isotope": "69Ga", "quadrupole_coupling_size_MHz": 4.74, "highest_NQR_line_MHz": 2.39}, "Se1": {"Vzz_1e21_V_per_m2": 19.8, "asymmetry": 0.01}, "Se2": {"Vzz_1e21_V_per_m2": 17.6, "asymmetry": 0.19}, "Se3": {"Vzz_1e21_V_per_m2": 14.7, "asymmetry": 0.13}}}, "ground_state": {"method": "r²SCAN+rVV10", "program": "dft", "energy_above_hull_meV_per_atom": 15, "magnetic_order": "none"}, "notes_on_the_results": {"notes": ["By Löwdin's projections, Ga's p orbital along the axis of Vzz holds 0.63 electrons, and the two across it 0.62 each on average. These counts move charge from anions to cations, so they compare only between sites with like neighbours, and to about 0.03 electron. In our tests an imbalance of under 0.2 electron followed the gradient poorly.", "Where the asymmetry is near 1, Vzz's sign and axis say little."]}, "run_times": {"this_property": ["r²SCAN+rVV10 single point with electric field gradients (14 atoms, 96 k-points): 15 s on 16 vCPUs (AMD EPYC).", "r²SCAN+rVV10 single point (14 atoms, 96 k-points): 19 s on 16 vCPUs (AMD EPYC).", "Together these used 9.1 vCPU-minutes."]}}